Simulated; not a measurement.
{"formula": "Y2Co(SO4)2(TeO3)2", "space_group": "P-1", "property": "dielectric response", "method": {"name": "r²SCAN+U (U = 2.3 eV on Co) finite displacements for the vibrations and the Born charges, by forces and Berry phases, and HSE06 perturbation theory for the electronic permittivity, at 0 K, in its magnetic order", "program": "dft", "known_error": "In our tests of this method on magnetic insulators in which HSE06 gave a value, most of them with a U, the electronic permittivity was typically 5% from the measured one (12 crystals, whose mean errors reached 10%), and the static one typically 7% (15, many measured at room temperature, whose mean errors reached 21%)."}, "notes": ["Perturbation theory here doesn't take r²SCAN with spin, so the electronic permittivity is HSE06's, on the same structure.", "The indices and the reflectance, at normal incidence, hold well below the gap and above the vibrations, and the polarisability is by Clausius and Mossotti's relation. A single permittivity is a mean over directions, and the single index and the reflectance follow from the mean electronic permittivity. The principal indices are listed lowest first, and the birefringence is their spread.", "Tensors have x along a and y in the plane of a and b, and a Born tensor is that of the atom at its site's listed position, with a row for each direction of the field. An element's sites are numbered in the structure's order.", "The listed frequencies are harmonic, at Γ and transverse, with each degenerate set given once. Stability away from Γ wasn't calculated.", "The values leave out spin–orbit coupling.", "The remaining notes are on the crystal's structure and ground state.", "In our tests on oxides, the gap in r²SCAN with a U missed measured ones by 0.5 eV on average, and was about as often too wide as too narrow.", "r²SCAN+U can choose the wrong magnetic order, or give one to a crystal that really has none."], "caution": "The crystal's structure or ground state is in some doubt; see the notes after the results.", "values": {"static_permittivity": 8.61, "electronic_permittivity": 3.17, "ionic_permittivity": 5.44, "refractive_index": 1.78, "principal_refractive_indices": [1.724, 1.793, 1.825], "birefringence": 0.101, "reflectance_below_the_gap": 0.079, "electronic_polarisability_Å3_per_formula_unit": 28.7, "static_permittivity_tensor": [[9.71, 0.63, -0.41], [0.63, 7.71, -0.44], [-0.41, -0.44, 8.41]], "electronic_permittivity_tensor": [[3.33, 0.02, -0.01], [0.02, 3.07, -0.12], [-0.01, -0.12, 3.12]], "born_charges_e": [{"site": "Y", "mean": 4.09, "tensor": [[4.36, -0.1, 0.11], [0.17, 3.82, 0.27], [-0.05, -0.11, 4.08]]}, {"site": "Co", "mean": 2.25, "tensor": [[2.49, -0.07, -0.25], [-0.29, 2.12, -0.34], [-0.1, 0.19, 2.13]]}, {"site": "Te", "mean": 3.4, "tensor": [[4.02, 0.16, -0.09], [0.21, 3.01, -0.73], [0.07, -0.74, 3.17]]}, {"site": "S", "mean": 3.84, "tensor": [[3.73, -0.01, 0.32], [-0.33, 3.89, 0.56], [-0.01, 0.63, 3.89]]}, {"site": "O1", "mean": -1.58, "tensor": [[-1.63, -0.39, -0.38], [-0.47, -1.89, -0.09], [-0.33, -0.12, -1.23]]}, {"site": "O2", "mean": -1.71, "tensor": [[-1.23, 0.04, -0.13], [0.11, -1.76, -0.99], [-0.04, -0.98, -2.15]]}, {"site": "O3", "mean": -1.71, "tensor": [[-1.38, 0.15, -0.61], [0.25, -2.03, 0.42], [-0.57, 0.38, -1.73]]}, {"site": "O4", "mean": -1.94, "tensor": [[-1.64, 0.08, 0.85], [-0.38, -1.97, 0.9], [0.89, 0.49, -2.23]]}, {"site": "O5", "mean": -1.81, "tensor": [[-2.07, 0.63, 0.3], [0.45, -1.62, 0.2], [-0.1, 0.63, -1.74]]}, {"site": "O6", "mean": -1.96, "tensor": [[-2.87, -1.03, -0.81], [-0.48, -1.22, -0.05], [-0.38, -0.03, -1.8]]}, {"site": "O7", "mean": -1.72, "tensor": [[-2.53, 0.48, 0.57], [0.63, -1.3, -0.3], [0.58, -0.24, -1.34]]}], "infrared_active_frequencies_cm-1": [93, 110, 129, 150, 162, 171, 177, 191, 197, 211, 231, 255, 256, 271, 296, 377, 413, 426, 474, 483, 586, 597, 634, 660, 698, 763, 997, 1063, 1131, 1161], "permittivity_that_each_adds": [0.12, 0.18, 0.16, 0.23, 0.11, 0.23, 0.63, 0.11, 0.39, 0.54, 0.4, 0.57, 0.01, 0.28, 0.28, 0.08, 0.05, 0.07, 0.18, 0.01, 0.03, 0.04, 0.22, 0.05, 0.15, 0.05, 0.02, 0.06, 0.1, 0.1], "other_optical_frequencies_cm-1": [68, 91, 102, 125, 143, 151, 158, 185, 185, 195, 211, 230, 235, 272, 309, 371, 417, 435, 456, 483, 593, 600, 647, 661, 710, 778, 1009, 1094, 1136, 1148], "highest_polar_longitudinal_frequency_cm-1": 1227}, "structure": {"cell": {"a": 5.264, "b": 7.811, "c": 8.091, "alpha": 64.54, "beta": 72.82, "gamma": 85.86}, "sites": [["Y", "2i", 0.0813, 0.2517, 0.5181], ["Co", "1a", 0, 0, 0], ["Te", "2i", 0.5156, 0.2731, 0.8386], ["S", "2i", 0.2332, 0.7548, 0.7488], ["O", "2i", 0.0929, 0.5943, 0.7552], ["O", "2i", 0.1301, 0.7748, 0.929], ["O", "2i", 0.1796, 0.9254, 0.5859], ["O", "2i", 0.2498, 0.5612, 0.3963], ["O", "2i", 0.2526, 0.9228, 0.169], ["O", "2i", 0.276, 0.1942, 0.7491], ["O", "2i", 0.4789, 0.2711, 0.2865]], "relaxed_in": "r²SCAN+U (U = 2.3 eV on Co)", "starting_structure": "a calculated one from the Materials Cloud three-dimensional crystals database, as copied in the data set Massive Atomic Diversity"}, "ground_state": {"method": "r²SCAN+U", "program": "dft", "energy_above_hull_meV_per_atom": 0, "magnetic_order": "ferromagnetic", "kind_of_order_is_decided_in_this_method": false}, "notes_on_the_results": {"notes": ["Of the 5.44 that the ions add to the mean permittivity, 0.63 comes from the vibration at 177 cm⁻¹ (kinetic energy 51% O, 21% Y and 16% Co), 0.57 from that at 255 cm⁻¹ (44% O, 26% Co and 26% Y) and 0.54 from that at 211 cm⁻¹ (57% O, 17% Y and 16% Co). The lowest vibration that adds 0.1 or more is at 93 cm⁻¹ (63% O, 14% Te and 14% S), and adds 0.12. The polar vibrations' mean frequency, weighted by what each adds and taken over inverse squares, is 203 cm⁻¹.", "The lowest optical vibration's kinetic energy is 65% O, 16% Y and 10% Te, and the highest one's 55% O and 45% S.", "The structure's symmetry forbids piezoelectricity.", "For comparison, the crystal was relaxed again and calculated wholly in PBEsol, with a U of 3.32 eV on Co. Its volume there is 2.7% smaller. That gives a mean electronic permittivity of 3.71 and a static one of 10.5, with the lowest vibration at 76 cm⁻¹. That relaxation, and any run in PBEsol with phonons or Berry phases, count in this record's times, but not in its values.", "The remaining notes are on the crystal's structure and ground state.", "The magnetic order is undecided, since the lowest states are too close to rank with confidence."]}, "run_times": {"this_property": ["r²SCAN+U finite-difference Γ-point phonons with their ground state (21 atoms, 45 k-points, spin-polarised): 54 min on 16 vCPUs (AMD EPYC).", "r²SCAN+U single point with Berry-phase polarisation, 64 runs (21 atoms, 45 k-points, spin-polarised): 66 s to 2.5 min each on 16 vCPUs (AMD EPYC), summing to 1.8 h.", "HSE06 single point (21 atoms, 12 k-points, spin-polarised): 3.9 min on 16 vCPUs (AMD EPYC).", "HSE06 DFPT permittivity and Born charges with their ground state (21 atoms, 12 k-points, spin-polarised): 15 min on 16 vCPUs (AMD EPYC).", "PBEsol+U single point, 3 runs (21 atoms, spin-polarised): from 11 s (45 k-points) to 42 s (168 k-points) on 16 vCPUs (AMD EPYC), summing to 68 s.", "PBEsol+U single point, 2 runs (21 atoms, 24 k-points, spin-polarised, light settings): 10 to 13 s each on 4 vCPUs (AMD EPYC).", "PBEsol+U search for the lowest filling of the orbitals, 2 runs (21 atoms, 12 k-points, spin-polarised, light settings): 14 to 78 s each on 4 vCPUs (AMD EPYC).", "PBEsol+U relaxation (21 atoms, 45 k-points, spin-polarised, 9 steps): 33 s on 16 vCPUs (AMD EPYC).", "PBEsol+U single point with band energies, 3 runs (21 atoms, 168 k-points, spin-polarised): from 21 s (bands at 15 k-points) to 43 s (bands at 153 k-points) on 16 vCPUs (AMD EPYC), summing to 91 s.", "PBEsol+U DFPT Γ-point phonons, permittivity and Born charges with their ground state (21 atoms, 45 k-points, spin-polarised): 37 min on 16 vCPUs (AMD EPYC).", "Together these used 59 vCPU-hours."]}}